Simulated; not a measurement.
{"formula": "K3P6N11", "space_group": "P4_132", "property": "point defect", "of": {"defect": "interstitial H"}, "method": {"name": "r²SCAN supercell at one k-point, searched from several starting structures in PBEsol, corrected for its size, and set against HSE06's band edges", "program": "VASP 6.6.1, with our DFT code for the band edges and the permittivity, and pydefect 0.10.1 for the correction", "known_error": "Hydrogen's levels were 0.07 eV from measured ones on average in eight semiconductors, though in wide gaps it came out deep where a shallow state is also seen; formation energies were 0.5 eV off for Schottky and Frenkel pairs, nearly all in halides, and a like calculation of neutral oxygen vacancies was 0.8 eV off."}, "notes": ["Charges from +1 to −1 were calculated, in a supercell of 80 atoms whose images lie 10.4 Å apart. There, at one mean-value k-point, away from Γ, VASP relaxed eleven defect structures with PBEsol, and then, with r²SCAN, the best at each charge that the defect held. A relaxation stops, often at its first step in the second functional, once it is predicted to gain under 4 meV more in the first or 8 meV in the second, and that gain is counted. One that runs out of steps may have up to 50 meV left. The size correction (after Kumagai and Oba) uses a static permittivity of 8.5.", "Only its likeliest places were calculated, so a lower one may have been missed. Only the nearest neighbours are listed, so longer bonds may be left out. HSE06 often makes so wide a gap too narrow, by a few tenths of an eV or, in the widest, by over 2 eV, so levels may lie further from one edge or both than is given, and one just inside the true gap may be missed. The edges' error also passes into the formation energies of charged states, and of those with a shallow or localised carrier.", "The remaining notes are on the crystal's structure and ground state.", "The gap in r²SCAN is typically 20 to 30% too narrow, by our tests."], "caution": "Some of these results are doubtful; see the notes after them.", "values": {"host_band_gap_eV": 5.39, "stable_charges": [1, -1], "transition_levels": [{"charges": "+1/-1", "above_valence_band_eV": 3.01, "below_conduction_band_eV": 2.38}], "formation_energy_with_fermi_level_at_valence_band_top_eV": {"+1": -1.28, "-1": 4.74}, "formation_energy_with_fermi_level_in_mid_gap_eV": 1.42, "growth_for_these_energies": {"favours_the_defect": "most", "chemical_potentials_from_elements_at_0_K_eV": {"H": -0.71}, "in_equilibrium_with": ["H₂ gas at 1000 K and 1 bar"]}}, "structure": {"cell": {"a": 10.409}, "sites": [["K", "4a", 0.375, 0.375, 0.375], ["K", "8c", 0.7506, 0.7506, 0.7506], ["P", "24e", 0.0334, 0.8221, 0.5516], ["N", "8c", 0.2037, 0.2037, 0.2037], ["N", "12d", 0.125, 0.1976, 0.4476], ["N", "24e", 0.0139, 0.3556, 0.2791]], "relaxed_in": "r²SCAN", "starting_structure": "a calculated one from the Materials Project"}, "ground_state": {"method": "r²SCAN", "program": "our DFT code", "energy_above_hull_meV_per_atom": 0, "magnetic_order": "none"}, "notes_on_the_results": {"notes": ["Aligned by the mean electrostatic potential, HSE06's valence-band top lies 0.64 eV below r²SCAN's, and its conduction-band bottom 0.17 eV above r²SCAN's, whose gap is 4.58 eV with the supercell's settings. Unless it is said below, a deep level stays put while those edges move, so its depth changes by that edge's shift.", "The level (+1/−1) takes more than one electron at once (negative U), and there the charge 0 lies 1.07 eV higher with its electron self-trapped (and its self-interaction taken out).", "At a charge of +1, it has 1 N at 1.04 Å. At a charge of −1, it has 1 P at 1.44 Å, and one P atom has moved 0.9 Å towards it.", "These further numbers aren't settled. The distortion that traps the electron costs 3.52 eV, so that its light would peak at 0.56 eV.", "With the Fermi level at the valence-band top, the formation energy is 2.80 eV at a charge of 0. By these runs that charge is never stable.", "H₂ is taken as no richer than at 1000 K and 1 bar, and all else is at 0 K. With the Fermi level less than 1.28 eV above the valence-band top, or less than 0.65 eV below the conduction-band bottom, its energy is below zero, so it would form until it had pushed the Fermi level back."]}, "run_times": {"this_property": ["Our DFT code, r²SCAN single point (80 atoms, 3×3×3 k-mesh): 14 s on 16 vCPUs (Intel Xeon).", "Our DFT code, HSE06 single point (80 atoms, 4 k-points): 1.7 min on 32 vCPUs (Intel Xeon).", "Our DFT code, r²SCAN single point with band energies (80 atoms, 3×3×3 k-mesh, bands at 4 k-points): 13 s on 16 vCPUs (AMD EPYC).", "Our DFT code, r²SCAN DFPT Γ-point phonons, permittivity and Born charges with their ground state (80 atoms, 3×3×3 k-mesh, further k-points of its own for the field's response): 4.7 min on 16 vCPUs (AMD EPYC).", "pydefect, finite-size charge corrections, 18 runs: 2 s each on 4 vCPUs, summing to 36 s.", "Its runs, timed or not, include those on the perfect crystal, and any on an element, but not those behind its hull of competing phases."]}}